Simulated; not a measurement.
{"formula": "B2SeS2", "space_group": "I4_1md", "property": "surface energy and band edges", "of": {"face": "(1 1 1)", "terminations": ["S, with BS at 0.09 Å beneath it as cut", "Se, with B at 0.34 Å beneath it as cut"]}, "method": {"name": "r²SCAN on a slab", "program": "dft"}, "notes": ["The cut breaks 7.2 B–S (1.92 to 1.97 Å) and 2.4 B–Se (2.03 Å) bonds per nm², for the two new faces together.", "The slab's two sides differ, so its energy and stress are their means, and any pair of numbers is in the order of the terminations.", "The slab is bare and stoichiometric. A learned potential (PET-OMat) chose its cut.", "The remaining notes are on the crystal's structure and ground state.", "The gap in r²SCAN is typically 20 to 30% too narrow, by our tests."], "caution": "Some of these results are doubtful; see the notes after them.", "structure": {"cell": {"a": 6.008, "c": 8.811}, "sites": [["B", "8b", 0, 0.2235, 0], ["Se", "4a", 0, 0, 0.6168], ["S", "8b", 0, 0.2641, 0.2163]], "relaxed_in": "r²SCAN", "starting_structure": "a calculated one from the Alexandria database", "slab": {"atoms": 90, "thickness_A": 17.2, "surface_cell": {"a": 8.5, "b": 10.66, "gamma": 113.5}}}, "values": {"mean_surface_energy_J_per_m2": null, "ionisation_energy_eV": null, "electron_affinity_eV": null}, "ground_state": {"method": "r²SCAN", "program": "dft", "energy_above_hull_meV_per_atom": 59, "magnetic_order": "none"}, "notes_on_the_results": {"notes": ["As cut, the slab has an electric field inside, from a polar cut or from charge that passes between its sides, and it wasn't relaxed. Another termination of this face needn't have one. Such a field tilts a slab's levels, and makes its energy depend on its thickness. So its figures are unreliable, and none is given as a value."], "on_the_method": {"known_error": "None applies, since it gives no value."}}, "run_times": {"this_property": ["The learned potential PET-OMat, first guess at the structure, which DFT may not use (10 atoms): 12 s on 4 vCPUs (Intel Xeon).", "The learned potential PET-OMat, screening and relaxations of candidate slabs, 3 runs (at most 128 atoms): from 93 s (1 face) to 6.5 min (12 faces) on 16 vCPUs, summing to 11 min.", "r²SCAN relaxation in a fixed cell, 7 runs (cell with vacuum): from 16 s (30 atoms, 9 k-points, 5 steps) to 6.5 min (180 atoms, 6 k-points, 8 steps) on 16 vCPUs, summing to 15 min.", "r²SCAN single point, 7 runs: from 5 s (10 atoms, 96 k-points) to 24 s (40 atoms, 12 k-points, cell with vacuum) on 4 vCPUs (AMD EPYC), summing to 85 s.", "r²SCAN single point, 13 runs: from 9 s (20 atoms, 52 k-points) to 7.5 min (180 atoms, 24 k-points, cell with vacuum) on 16 vCPUs, summing to 25 min.", "r²SCAN single point with band energies, 3 runs (cell with vacuum): from 36 s (50 atoms, 16 k-points, bands at 20 k-points) to 11 min (180 atoms, 24 k-points, bands at 14 k-points) on 16 vCPUs (AMD EPYC), summing to 12 min.", "r²SCAN single point with band energies (10 atoms, 75 k-points, bands at 1 k-point): 4 s on 4 vCPUs (AMD EPYC).", "HSE06 single point with band energies (10 atoms, 75 k-points, bands at 2 k-points): 22 s on 16 vCPUs (AMD EPYC).", "HSE06 single point, 3 runs (4 k-points, cell with vacuum): from 23 s (30 atoms) to 10 min (120 atoms) on 16 vCPUs (AMD EPYC), summing to 11 min.", "Together these used 20 vCPU-hours.", "These runs were for 4 cuts of its faces together."]}}